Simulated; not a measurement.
{"formula": "La5AlSi2O13", "space_group": "Pm", "property": "band gap under pressure", "method": {"name": "r²SCAN, from cells of slightly less and more volume with the shape and atoms relaxed, at 0 K", "program": "dft", "known_error": "In our tests of r²SCAN on nine mostly stiff crystals without moments, the gap's dE/d ln V was on average 1.0 eV from the measured one and its dE/dP 7 meV per GPa, though a soft crystal's error per GPa can be many times that."}, "notes": ["The remaining notes are on the crystal's structure and ground state.", "The gap in r²SCAN is typically 20 to 30% too narrow, by our tests."], "values": {"gap_slope_with_pressure_meV_per_GPa": 30.7, "gap_slope_with_log_volume_eV": -3.92, "least_direct_gap_slope_with_log_volume_eV": -3.92, "hydrostatic_bulk_modulus_GPa": 128}, "structure": {"cell": {"a": 9.731, "b": 7.252, "c": 9.736, "beta": 119.79}, "sites": [["La", "1a", 0, 0, 0], ["La", "1a", 0.221, 0, 0.7402], ["La", "1a", 0.4698, 0, 0.2211], ["La", "1b", 0.2381, 0.5, 0.2255], ["La", "1b", 0.4672, 0.5, 0.9768], ["La", "1b", 0.9857, 0.5, 0.7528], ["La", "2c", 0.5605, 0.2499, 0.6454], ["La", "2c", 0.8962, 0.2502, 0.3092], ["Al", "1a", 0.2613, 0, 0.3895], ["Al", "1b", 0.8563, 0.5, 0.0104], ["Si", "1a", 0.6001, 0, 0.9514], ["Si", "1a", 0.8317, 0, 0.6138], ["Si", "1b", 0.1978, 0.5, 0.5828], ["Si", "1b", 0.6351, 0.5, 0.3553], ["O", "1a", 0.0567, 0, 0.3068], ["O", "1a", 0.2328, 0, 0.9842], ["O", "1a", 0.3666, 0, 0.5965], ["O", "1a", 0.6383, 0, 0.5182], ["O", "1a", 0.6994, 0, 0.8567], ["O", "1a", 0.7144, 0, 0.1423], ["O", "1a", 0.9029, 0, 0.4945], ["O", "1b", 0.1027, 0.5, 0.3897], ["O", "1b", 0.2311, 0.5, 0.9809], ["O", "1b", 0.3886, 0.5, 0.6558], ["O", "1b", 0.5594, 0.5, 0.4706], ["O", "1b", 0.7348, 0.5, 0.8056], ["O", "1b", 0.7562, 0.5, 0.1178], ["O", "1b", 0.8286, 0.5, 0.4548], ["O", "2c", 0.14, 0.3188, 0.6399], ["O", "2c", 0.3338, 0.1918, 0.3348], ["O", "2c", 0.4861, 0.1822, 0.8952], ["O", "2c", 0.5788, 0.3183, 0.2406], ["O", "2c", 0.8886, 0.1808, 0.7287], ["O", "2c", 0.9826, 0.3081, 0.0815]], "relaxed_in": "r²SCAN", "starting_structure": "a calculated one from the Materials Project"}, "ground_state": {"method": "r²SCAN", "program": "dft", "energy_above_hull_meV_per_atom": 5, "band_gap_eV": 4.93, "magnetic_order": "none"}, "notes_on_the_results": {"notes": ["With 2% less and more volume (steps of 0.02 in ln V), and the shape and atoms relaxed, the pressure changes by +2.69 and −2.41 GPa, which is a bulk modulus of 128 GPa. Each 1% of volume changes a by 0.40%, b by 0.20% and c by 0.41%, and the angles too.", "The r²SCAN gap changes by +80 meV when squeezed and by −77 meV when stretched, so dE/d ln V is −3.92 eV and dE/dP is 30.7 meV per GPa.", "The gap stays direct, so the least direct gap has nearly the same slope."]}, "run_times": {"this_property": ["r²SCAN relaxation in a fixed cell, 7 runs (42 atoms, 72 k-points): from 90 s (3 steps) to 3.2 min (6 steps) on 16 vCPUs (Intel Xeon), summing to 15 min.", "r²SCAN single point with band energies, 3 runs (42 atoms, 16 k-points, bands at 41 k-points): 31 to 38 s each on 16 vCPUs (Intel Xeon), summing to 1.7 min.", "Together these used 4.4 vCPU-hours."]}}